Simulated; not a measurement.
{"formula": "BaCu2Ga2Al", "space_group": "Cmcm", "property": "plasma frequency and Fermi velocity", "method": {"name": "r²SCAN", "program": "The DFT code and BoltzTraP2 26.3.1", "known_error": "In our tests on 28 metals, its plasma frequencies missed the measured ones by 13% in the median and were mostly too high, most of all in the magnets Fe and FeSn, at 1.7 and 2.6 times the measured."}, "notes": ["BoltzTraP2 interpolated the bands from 1088 irreducible k-points. The sums over the Fermi surface are at 300 K, without spin–orbit coupling. The plasma frequency is Drude's, unscreened. All electrons are taken to have one mean free path λ, which isn't calculated. Correlations that make electrons heavier are left out."], "structure": {"cell": {"a": 10.745, "b": 8.102, "c": 5.155}, "sites": [["Ba", "4c", 0, 0.149, 0.25], ["Cu", "8e", 0.3007, 0, 0], ["Ga", "8g", 0.1965, 0.7744, 0.25], ["Al", "4c", 0, 0.5735, 0.25]], "relaxed_in": "r²SCAN", "starting_structure": "a calculated one from the Open Quantum Materials Database"}, "values": {"plasma_frequency_eV": 3.08, "rms_fermi_velocity_1e5_m_per_s": 5.53, "resistivity_times_mean_free_path_1e-16_ohm_m2": 30.2, "lowest_plasma_frequency_eV": 2.14, "highest_plasma_frequency_eV": 3.51, "resistivity_times_mean_free_path_along_best_axis_1e-16_ohm_m2": 23.7, "resistivity_times_mean_free_path_along_worst_axis_1e-16_ohm_m2": 55.9}, "ground_state": {"method": "r²SCAN", "program": "dft", "energy_above_hull_meV_per_atom": 31, "magnetic_order": "none"}, "notes_on_the_results": {"notes": ["The plasma frequency is 3.51 eV along b, 3.39 along c and 2.14 along a, with a root mean square of 3.08. On their own k-mesh, these sums have 0.22 states per eV and atom at the Fermi level.", "The resistivity times λ is 23.7 × 10⁻¹⁶ Ω m² along b, 25.4 along c and 55.9 along a, with a harmonic mean of 30.2."]}, "run_times": {"this_property": ["r²SCAN single point with band energies, 7 runs (12 atoms, 192 k-points): from 11 s (bands at 64 k-points) to 42 s (bands at 1,088 k-points) on 16 vCPUs (AMD EPYC), summing to 3.1 min.", "BoltzTraP2, band interpolation and Boltzmann transport, 4 runs (12 atoms, 5 bands): from 3 s (64 irreducible k-points) to 7 s (1,088 irreducible k-points) on 4 vCPUs (Intel Xeon), summing to 17 s.", "Together these used 50 vCPU-minutes."]}}